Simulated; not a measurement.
{"material": "amorphous SiO₂/largely crystalline HfO₂ with an oxide layer of 50% Ba and 50% Rb", "family": "dipole layers between amorphous silica and largely crystalline hafnia", "design": {"dopant": "Ba", "codopant": "Rb", "share": 50}, "added_cations_1e14_per_cm2": {"Ba": 3.63, "Rb": 3.63}, "method": "Learned potentials made this structure. NEP89 quenched the two films, and PET-MAD relaxed them, and then, with every mass set to 25 u, melted the middle of the stack at 5000 K, held it at 3200 K for 4.5 ps, cooled it to 1400 K in 9 ps and then to 100 K, and relaxed it. r²SCAN at 500 eV (PAW, Γ point, dipole correction) then relaxed it for up to 12 steps, towards 0.12 eV/Å. Atoms tagged 0 stayed where the potentials put them, and those tagged 2 moved as one body. The undoped stacks' and crystalline oxides' values were calculated beforehand in the DFT code, with the same PAW files. A threshold shift is the vacuum step of a blank, which is the same stack with a layer of HfO₂, less this stack's.", "check_against_measurements": "This method missed its check: for six elements, differences between mean shifts were 0.32 V off, where 0.25 was allowed and predicting no change gives 0.44. That supports a large change's direction, and not its size. The other quantities are unchecked. No measured shift was compared for Ba. No measured shift was compared for Rb.", "limits": "There is no silicon channel, gate metal or fixed charge, and the layer was put at the interface by hand. The potentials have no explicit long-range electrostatics. PET-MAD's energies favour large dipoles more than r²SCAN's do, so it probably exaggerates differences between layers. The slab's free faces can set its gap. The melt's height is fixed by an assumed volume for each oxide, which the added thickness mostly repeats.", "note": "This is one small glass. Its step scatters from glass to glass by 0.6 to 1.2 V, depending on the layer, so only the mean of many is a prediction. A state's shares are as the DFT code divides it among the atoms, and another division would give other shares.", "zero_of_the_shifts": "The blank only adds HfO₂ to HfO₂, which should shift nothing, yet its vacuum step lies 0.26 ± 0.05 V from that of the stack with no layer, for an unknown cause. So the zero of these shifts is unsure by about that much, and those from the blank were mostly more negative than the measured ones.", "threshold_shift_of_all_cells_V": {"mean": -1.64, "standard_error": 0.106, "cells": 126, "mean_from_the_stack_with_no_layer": -1.378}, "r2SCAN": {"vacuum_step_hafnia_less_silica_eV": 1.924, "slab_gap_eV": 2.27, "highest_filled_state_shares": {"Si": 0.0, "O": 0.96, "Hf": 0.04, "Rb": 0.0, "Ba": 0.0}, "lowest_empty_state_shares": {"Si": 0.39, "O": 0.6, "Hf": 0.0, "Rb": 0.01, "Ba": 0.0}, "threshold_shift_V": -2.545, "largest_force_left_eV_per_angstrom": 0.061, "dopants": {"Ba": {"effective_coordination_number": 4.65, "oxygen_bond_angstrom": 2.634, "share_of_its_oxygens_on_Si": 0.5, "share_of_its_oxygens_on_Hf": 0.57}, "Rb": {"effective_coordination_number": 6.49, "oxygen_bond_angstrom": 2.929, "share_of_its_oxygens_on_Si": 0.73, "share_of_its_oxygens_on_Hf": 0.38}}, "Si_O_Si_bridges": 44, "oxygens_on_one_Si": 8, "O_O_bonds": 0}, "structure_from_the_learned_potentials": {"cell_angstrom": [10.5, 10.5, 30.0], "elements": "Si O O Si Si O O O O Si O O O Si O Si O Si O O O O Si O Si Si Si Si O O Si O O O Si Si Si Si O O O O Si O O O Si O O O O O O O O Si O O O O O O O O O Si O Si O Si O Si O O O Hf O O Hf O Hf Hf Hf O O Hf Hf O Hf O O O Hf O Hf O O O O O Hf Hf O O Hf O Hf O O O O O O Hf Hf O O Hf O O O O O Hf O Hf O O O Hf O Hf O O O Hf Hf O O Hf O O O O Rb Rb O O Ba Ba O Ba O Ba Rb O O Rb", "tags": "01111010111010101101110001110011001101001000010100111111110111100010000121221121212121122221121111212221221111211112212212112222221221121211212111111111111111", "positions_angstrom": [[6.169, 8.598, 8.657], [1.238, 10.029, 11.571], [9.638, 3.211, 9.794], [10.223, 9.943, 10.972], [8.478, 3.448, 16.194], [3.147, 6.063, 6.898], [3.236, 5.594, 11.165], [7.966, 6.501, 6.154], [5.396, 8.115, 10.0], [8.086, 8.424, 12.373], [2.288, 3.928, 13.03], [3.481, 0.656, 8.317], [6.968, 2.78, 16.155], [1.668, 5.991, 7.588], [6.588, 9.205, 12.124], [1.436, 3.488, 6.288], [5.604, 6.994, 15.116], [2.181, 8.865, 12.33], [7.749, 8.847, 8.848], [4.567, 3.511, 11.637], [5.002, 1.232, 10.35], [3.816, 9.05, 11.943], [9.06, 3.06, 6.634], [9.16, 4.525, 7.278], [2.323, 1.757, 8.505], [10.215, 3.839, 11.181], [7.992, 3.96, 13.307], [1.835, 6.22, 10.632], [2.502, 4.258, 5.275], [5.231, 5.897, 5.498], [8.88, 7.924, 9.543], [9.06, 4.473, 12.119], [0.892, 1.212, 9.026], [1.892, 6.64, 9.067], [5.257, 8.364, 11.608], [1.734, 2.37, 12.901], [6.396, 6.218, 6.641], [5.675, 6.16, 13.778], [6.425, 4.864, 7.579], [9.197, 1.808, 7.668], [9.337, 2.128, 16.602], [5.918, 7.503, 7.497], [6.14, 3.351, 7.002], [2.119, 2.193, 6.952], [5.834, 2.175, 8.071], [2.946, 2.768, 9.639], [3.899, 4.96, 5.925], [1.615, 7.49, 11.592], [10.445, 3.09, 5.694], [4.702, 3.563, 6.252], [4.328, 5.207, 13.697], [2.949, 1.59, 12.063], [0.665, 5.121, 10.852], [0.467, 2.598, 11.893], [5.472, 6.95, 12.338], [3.852, 2.249, 10.904], [6.934, 5.189, 13.494], [9.37, 0.652, 10.253], [7.493, 2.953, 6.119], [8.902, 3.936, 14.654], [8.27, 7.452, 10.992], [10.22, 8.759, 9.843], [1.436, 1.712, 14.27], [9.209, 6.753, 8.485], [0.376, 6.528, 6.667], [5.028, 0.92, 8.736], [9.256, 9.565, 12.222], [9.854, 1.72, 9.15], [5.696, 10.062, 8.236], [9.309, 6.097, 7.037], [1.32, 4.409, 7.648], [3.611, 4.61, 12.405], [7.35, 10.136, 22.907], [8.801, 6.204, 20.32], [2.097, 2.4, 24.672], [5.601, 3.772, 23.197], [7.312, 8.539, 19.047], [1.947, 8.753, 13.888], [3.852, 6.355, 24.3], [0.275, 8.651, 19.079], [2.1, 3.77, 23.2], [5.743, 9.92, 19.172], [9.1, 9.022, 23.2], [8.993, 9.909, 17.339], [5.603, 5.21, 24.723], [7.308, 2.213, 20.536], [0.298, 7.335, 20.569], [7.349, 7.61, 22.716], [0.352, 6.357, 24.3], [0.348, 7.609, 22.715], [9.1, 7.651, 24.673], [5.542, 6.354, 20.346], [1.888, 9.946, 19.159], [5.602, 10.46, 24.723], [2.091, 4.909, 19.483], [9.111, 8.697, 21.076], [2.053, 10.037, 17.195], [9.214, 3.54, 21.049], [2.097, 7.65, 24.675], [8.753, 4.778, 17.112], [2.1, 9.021, 23.201], [7.352, 6.356, 24.299], [3.845, 7.609, 22.716], [0.256, 0.706, 19.078], [0.35, 1.107, 24.298], [0.35, 10.134, 22.909], [0.36, 2.093, 20.592], [2.116, 6.233, 20.992], [7.713, 10.482, 15.077], [3.295, 6.386, 18.719], [0.346, 2.358, 22.713], [3.478, 3.484, 18.922], [7.46, 0.715, 18.991], [7.613, 0.834, 16.834], [7.18, 7.359, 20.676], [9.1, 10.46, 24.723], [3.844, 2.358, 22.714], [9.256, 4.581, 19.175], [0.352, 4.886, 22.91], [2.101, 10.459, 24.724], [2.072, 3.548, 21.123], [5.598, 2.401, 24.669], [5.629, 3.441, 21.128], [3.799, 7.426, 20.462], [2.103, 5.208, 24.725], [3.851, 1.107, 24.298], [9.098, 2.401, 24.669], [3.851, 4.885, 22.91], [5.598, 7.651, 24.671], [9.101, 3.772, 23.197], [0.46, 3.447, 19.071], [7.351, 1.108, 24.296], [3.85, 10.134, 22.91], [2.031, 8.744, 20.976], [5.833, 10.16, 17.16], [5.6, 9.022, 23.199], [3.882, 2.446, 20.572], [7.346, 2.361, 22.713], [7.586, 3.45, 19.071], [9.141, 9.996, 19.399], [9.102, 5.21, 24.723], [0.408, 5.954, 19.017], [7.351, 4.887, 22.907], [3.882, 9.028, 19.059], [1.763, 2.366, 16.918], [6.746, 4.951, 10.416], [8.298, 7.671, 13.728], [5.358, 1.1, 20.188], [3.553, 8.216, 16.512], [0.073, 10.341, 15.204], [7.289, 2.661, 12.795], [5.94, 0.949, 13.738], [9.065, 1.02, 20.861], [7.744, 7.909, 16.276], [5.573, 4.764, 17.879], [5.614, 8.842, 21.068], [2.344, 1.074, 20.351], [0.196, 6.144, 13.894]]}, "structure_after_r2SCAN": {"cell_angstrom": [10.5, 10.5, 30.0], "elements": "Si O O Si Si O O O O Si O O O Si O Si O Si O O O O Si O Si Si Si Si O O Si O O O Si Si Si Si O O O O Si O O O Si O O O O O O O O Si O O O O O O O O O Si O Si O Si O Si O O O Hf O O Hf O Hf Hf Hf O O Hf Hf O Hf O O O Hf O Hf O O O O O Hf Hf O O Hf O Hf O O O O O O Hf Hf O O Hf O O O O O Hf O Hf O O O Hf O Hf O O O Hf Hf O O Hf O O O O Rb Rb O O Ba Ba O Ba O Ba Rb O O Rb", "tags": "01111010111010101101110001110011001101001000010100111111110111100010000121221121212121122221121111212221221111211112212212112222221221121211212111111111111111", "positions_angstrom": [[6.169, 8.598, 8.657], [1.218, 10.005, 11.566], [9.621, 3.217, 9.748], [10.204, 9.928, 10.974], [8.38, 3.335, 16.033], [3.147, 6.063, 6.898], [3.202, 5.598, 11.162], [7.966, 6.501, 6.154], [5.394, 8.088, 9.979], [8.07, 8.379, 12.372], [2.243, 3.901, 12.985], [3.481, 0.656, 8.317], [6.866, 2.678, 15.891], [1.668, 5.991, 7.588], [6.561, 9.136, 12.12], [1.436, 3.488, 6.288], [5.606, 6.946, 15.049], [2.15, 8.824, 12.32], [7.749, 8.847, 8.848], [4.538, 3.519, 11.624], [4.995, 1.245, 10.34], [3.784, 8.966, 11.898], [9.06, 3.06, 6.634], [9.16, 4.525, 7.278], [2.323, 1.757, 8.505], [10.189, 3.847, 11.142], [7.965, 3.882, 13.179], [1.8, 6.215, 10.633], [2.502, 4.258, 5.275], [5.231, 5.897, 5.498], [8.875, 7.922, 9.548], [9.037, 4.51, 12.046], [0.892, 1.212, 9.026], [1.892, 6.64, 9.067], [5.24, 8.298, 11.596], [1.69, 2.344, 12.85], [6.396, 6.218, 6.641], [5.66, 6.089, 13.735], [6.425, 4.864, 7.579], [9.197, 1.808, 7.668], [9.213, 2.022, 16.483], [5.918, 7.503, 7.497], [6.14, 3.351, 7.002], [2.119, 2.193, 6.952], [5.834, 2.175, 8.071], [2.967, 2.796, 9.594], [3.899, 4.96, 5.925], [1.534, 7.472, 11.583], [10.445, 3.09, 5.694], [4.702, 3.563, 6.252], [4.277, 5.186, 13.691], [2.904, 1.58, 11.99], [0.65, 5.099, 10.779], [0.429, 2.593, 11.838], [5.466, 6.864, 12.28], [3.839, 2.262, 10.885], [6.877, 5.075, 13.443], [9.37, 0.646, 10.244], [7.493, 2.953, 6.119], [8.89, 3.771, 14.497], [8.26, 7.428, 10.972], [10.209, 8.768, 9.817], [1.405, 1.65, 14.197], [9.209, 6.753, 8.485], [0.376, 6.528, 6.667], [5.028, 0.92, 8.736], [9.219, 9.537, 12.197], [9.854, 1.72, 9.15], [5.696, 10.062, 8.236], [9.309, 6.097, 7.037], [1.32, 4.409, 7.648], [3.565, 4.604, 12.396], [7.207, 10.061, 22.718], [8.638, 6.137, 20.085], [1.953, 2.325, 24.483], [5.457, 3.696, 23.008], [7.18, 8.475, 18.869], [1.95, 8.709, 13.875], [3.709, 6.28, 24.111], [0.116, 8.575, 18.89], [1.957, 3.695, 23.01], [5.598, 9.852, 19.03], [8.956, 8.947, 23.011], [8.853, 9.844, 17.169], [5.46, 5.135, 24.534], [7.152, 2.16, 20.348], [0.152, 7.266, 20.386], [7.205, 7.535, 22.526], [0.209, 6.282, 24.111], [0.204, 7.534, 22.526], [8.957, 7.576, 24.484], [5.399, 6.301, 20.128], [1.74, 9.87, 18.996], [5.458, 10.385, 24.534], [1.951, 4.85, 19.294], [8.966, 8.616, 20.889], [1.916, 9.97, 17.021], [9.077, 3.477, 20.836], [1.954, 7.575, 24.486], [8.624, 4.701, 16.901], [1.956, 8.946, 23.012], [7.208, 6.281, 24.11], [3.702, 7.534, 22.527], [0.113, 0.624, 18.92], [0.207, 1.032, 24.108], [0.207, 10.059, 22.72], [0.229, 2.033, 20.409], [1.982, 6.164, 20.799], [7.58, 10.398, 14.898], [3.135, 6.354, 18.51], [0.203, 2.283, 22.524], [3.357, 3.444, 18.736], [7.305, 0.638, 18.808], [7.463, 0.729, 16.678], [7.038, 7.286, 20.503], [8.957, 10.385, 24.534], [3.7, 2.283, 22.525], [9.12, 4.493, 18.997], [0.208, 4.811, 22.721], [1.958, 10.384, 24.535], [1.927, 3.48, 20.925], [5.454, 2.326, 24.48], [5.497, 3.382, 20.924], [3.652, 7.357, 20.279], [1.96, 5.133, 24.536], [3.707, 1.032, 24.109], [8.954, 2.326, 24.48], [3.707, 4.81, 22.721], [5.454, 7.576, 24.482], [8.957, 3.697, 23.008], [0.33, 3.373, 18.871], [7.208, 1.033, 24.107], [3.706, 10.059, 22.721], [1.877, 8.67, 20.776], [5.683, 10.061, 16.982], [5.456, 8.947, 23.01], [3.744, 2.398, 20.397], [7.202, 2.286, 22.524], [7.45, 3.361, 18.847], [8.994, 9.936, 19.259], [8.958, 5.135, 24.534], [0.263, 5.881, 18.827], [7.208, 4.812, 22.718], [3.74, 8.98, 18.89], [1.733, 2.259, 16.84], [6.723, 4.934, 10.419], [8.31, 7.573, 13.685], [5.209, 1.048, 19.998], [3.549, 8.25, 16.372], [-0.016, 10.292, 15.172], [7.293, 2.627, 12.523], [5.896, 0.986, 13.626], [8.912, 0.956, 20.68], [7.7, 7.775, 16.276], [5.437, 4.739, 17.709], [5.476, 8.779, 20.868], [2.223, 1.017, 20.122], [0.154, 6.051, 14.081]]}, "run_times": ["melt and quench of 2 cells with the learned potential PET-MAD, 64 runs (158 atoms): 2,030 to 7,822 s each on 4 vCPUs (AMD EPYC, Intel Xeon).", "r²SCAN relaxation, 126 runs (158 atoms): 132 to 1,208 s each on 16 vCPUs (AMD EPYC, Intel Xeon).", "HSE06 single point, 4 runs (158 atoms): 403 to 913 s each on 16 vCPUs (AMD EPYC, Intel Xeon)."]}